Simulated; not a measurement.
{"formula": "Mg3In2S6", "space_group": "R3", "property": "large polarons", "method": {"name": "r²SCAN+rVV10, by Fröhlich's model and Feynman's solution of it, from the band masses, the Born charges and the vibrations at Γ, with the response to a field in r²SCAN", "program": "dft", "known_error": "In our tests on six simple semiconductors and halides, the electrons' coupling lay within 20% of the value that follows from measurements in five (listed by Devreese, arXiv:cond-mat/0004497) and was half of it in CuCl (whose measured phonon we took from memory), and holes, edges of d or f bands and compounds of Pb, Bi or Po weren't tested."}, "notes": ["Spin–orbit coupling is left out. Where an edge is made of the levels of In, other than s levels, it can change that carrier's mass severalfold, and the other values change with the mass.", "Masses are in electron masses, at the polar phonons' energy from each band edge, and α is the Fröhlich coupling. The model leaves out short-range forces, which can trap a carrier whatever its α.", "The remaining notes are on the crystal's structure and ground state.", "The gap in r²SCAN+rVV10 is typically 20 to 30% too narrow, by our tests."], "structure": {"cell": {"a": 6.942, "c": 19.256}, "sites": [["Mg", "9b", 0.0017, 0.321, 0], ["In", "3a", 0, 0, 0.1631], ["In", "3a", 0, 0, 0.5002], ["S", "3a", 0, 0, 0.294], ["S", "3a", 0, 0, 0.6294], ["S", "3a", 0, 0, 0.9594], ["S", "9b", 0.0149, 0.3456, 0.4613]], "relaxed_in": "r²SCAN+rVV10", "starting_structure": "a calculated one, made by putting other elements into a structure from the Materials Project or the Crystallography Open Database and relaxing it with the learned potential PET-OMat"}, "values": {"electron_frohlich_coupling": 1.07, "electron_polaron_binding_meV": 37, "electron_polaron_mass_m_e": 0.34, "hole_frohlich_coupling": 2.64, "hole_polaron_binding_meV": 100, "hole_polaron_mass_m_e": null, "mean_longitudinal_polar_phonon_meV": 35}, "ground_state": {"method": "r²SCAN+rVV10", "program": "dft", "energy_above_hull_meV_per_atom": 78, "magnetic_order": "none"}, "notes_on_the_results": {"notes": ["ε∞ is 4.50 and ε₀ is 8.03, and 1/ε∞ − 1/ε₀, as a mean over directions, is 0.0964. The longitudinal polar modes that screen most lie between 11 and 53 meV. One mean stands for them only roughly.", "Electrons, at Γ: the conductivity mass is 0.29, and α uses ⟨√m⟩² = 0.28. Summed over the polar modes, α is 1.07, and with a mean phonon of 34 meV the length √(ħ/2mω) is 19.9 Å. The polaron is bound by 37.3 meV, and its mass is 0.34.", "Holes, at Γ: the conductivity mass is 1.5, and α uses ⟨√m⟩² = 2.0. Summed over the polar modes, α is 2.64, and with a mean phonon of 36 meV the length √(ħ/2mω) is 7.2 Å. The polaron is bound by 99.5 meV, and its mass is 3.8. With the band's anisotropy, the coupling adds to the polaron's mass, to first order, as α = 4.42 would in a round band. By direction and band, the masses run from about 0.44 to 5.7 or more, so one mass stands for them only roughly. The band is no ellipsoid, and by a rough estimate its warping could change the polaron's mass by over a fifth. So the polaron's mass counts as no value.", "Each band within 0.12 eV of an edge is calculated out to 0.4 Å⁻¹ from it, and interpolated smoothly between the calculated directions. The conductivity mass is from the carriers' mean squared speed in those bands, by Boltzmann's weights. Their kT is set to two fifths of the phonons' energy, so that a parabolic band's current would be carried at that energy.", "For the coupling and the range of masses, a band is taken as a parabola in each direction, which understates α and the polaron's mass where it flattens further out. Where it doesn't reach the phonons' energy, the parabola is fitted where it comes nearest to that, and is rough. In the coupling, a split-off band counts by its Boltzmann factor at 300 K, or is left out if it's over 0.04 eV away and flat in some direction. A polaron's mass is the conductivity mass times the factor that Feynman's whole solution gives for the ellipsoid that best fits its band."]}, "run_times": {"this_property": ["r²SCAN+rVV10 finite-difference Γ-point phonons with their ground state (11 atoms, 4×4×4 k-mesh): 76 s on 16 vCPUs (AMD EPYC).", "r²SCAN DFPT permittivity and Born charges with their ground state (11 atoms, 4×4×4 k-mesh, further k-points of its own for the field's response): 25 s on 16 vCPUs (AMD EPYC).", "r²SCAN+rVV10 single point with band energies (11 atoms, 50 k-points, bands at 77 k-points): 10 s on 16 vCPUs (Intel Xeon).", "Together these used 30 vCPU-minutes."]}}